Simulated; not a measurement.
{"material": "amorphous SiO₂/largely crystalline HfO₂ with an oxide layer of 75% Ac and 25% Eu", "family": "dipole layers between amorphous silica and largely crystalline hafnia", "design": {"dopant": "Eu", "codopant": "Ac", "share": 75}, "added_cations_1e14_per_cm2": {"Ac": 5.44, "Eu": 1.81}, "method": "Learned potentials made this structure. NEP89 quenched the two films, and PET-MAD relaxed them, and then, with every mass set to 25 u, melted the middle of the stack at 5000 K, held it at 3200 K for 4.5 ps, cooled it to 1400 K in 9 ps and then to 100 K, and relaxed it. r²SCAN in VASP at 420 eV (PAW, Γ point, dipole correction) then relaxed it for up to 12 steps, towards 0.12 eV/Å. Atoms tagged 0 stayed where the potentials put them, and those tagged 2 moved as one body. A threshold shift is the vacuum step of a blank, which is the same stack with a layer of HfO₂, less this stack's. The learned potential is poor for open 4f shells, so it melted Y in place of Eu, and only the DFT relaxation tells the two apart. There Eu is trivalent, with its 4f electrons held in the core, so their levels are left out of the gap. Our DFT code has no PAW file of Eu, Gd or Yb with 4f in the core, so VASP calculated these cells. The undoped ones are our DFT code's.", "check_against_measurements": "This method missed its check: for six elements, differences between mean shifts were 0.32 V off, where 0.25 was allowed and predicting no change gives 0.44. That supports a large change's direction, and not its size. The other quantities are unchecked. No measured shift was compared for Ac. No measured shift was compared for Eu.", "limits": "There is no silicon channel, gate metal or fixed charge, and the layer was put at the interface by hand. The potentials have no explicit long-range electrostatics. PET-MAD's energies favour large dipoles more than r²SCAN's do, so it probably exaggerates differences between layers. The slab's free faces can set its gap. The melt's height is fixed by an assumed volume for each oxide, which the added thickness mostly repeats.", "note": "This is one small glass. Its step scatters from glass to glass by 0.6 to 1.2 V, depending on the layer, so only the mean of many is a prediction. A state's shares are of its weight inside VASP's PAW spheres, and another division would give other shares.", "zero_of_the_shifts": "The blank only adds HfO₂ to HfO₂, which should shift nothing, yet its vacuum step lies 0.26 ± 0.05 V from that of the stack with no layer, for an unknown cause. So the zero of these shifts is unsure by about that much, and those from the blank were mostly more negative than the measured ones.", "threshold_shift_of_all_cells_V": {"mean": -0.591, "standard_error": 0.068, "cells": 127, "mean_from_the_stack_with_no_layer": -0.326}, "r2SCAN": {"vacuum_step_hafnia_less_silica_eV": -0.25, "slab_gap_eV": 3.918, "highest_filled_state_shares": {"O": 0.94, "Si": 0.0, "Hf": 0.06, "Eu": 0.0, "Ac": 0.0}, "lowest_empty_state_shares": {"O": 0.34, "Si": 0.08, "Hf": 0.07, "Eu": 0.02, "Ac": 0.49}, "threshold_shift_V": -0.98, "largest_force_left_eV_per_angstrom": 0.287, "dopants": {"Ac": {"effective_coordination_number": 5.98, "oxygen_bond_angstrom": 2.538, "share_of_its_oxygens_on_Si": 0.47, "share_of_its_oxygens_on_Hf": 0.63}, "Eu": {"effective_coordination_number": 6.74, "oxygen_bond_angstrom": 2.361, "share_of_its_oxygens_on_Si": 0.15, "share_of_its_oxygens_on_Hf": 0.85}}, "Si_O_Si_bridges": 43, "oxygens_on_one_Si": 10, "O_O_bonds": 0}, "structure_from_the_learned_potentials": {"cell_angstrom": [10.5, 10.5, 30.0], "elements": "O Si O O Si Si O O O O O Si O Si O Si O O Si O O O O Si Si O Si O Si O Si O O O Si Si O O Si O O O Si O Si O Si Si Si O O O Si Si O O O Si O O O O O O O Si O O O O O O O O O Hf Hf O O O O O O O O Hf O O O O O O O Hf O O O O O O Hf Hf O O O O Hf O Hf Hf O O O Hf Hf O O O O Hf O O O Hf O Hf O O O Hf Hf Hf O Hf O Hf O Hf Hf Hf Hf O O Hf O O Eu Ac O Ac O O O Ac O O O O O Ac Ac Ac O Eu", "tags": "10000011001001100010110110111100101010111001000100110000111000100000101021221112222212211222121221111221111112211112122111212222222222111122111111111111111111111111", "positions_angstrom": [[8.393, 9.198, 9.868], [5.124, 1.172, 6.45], [5.323, 3.706, 8.788], [8.865, 1.651, 6.152], [7.66, 2.62, 6.671], [10.136, 1.412, 7.123], [5.082, 1.182, 13.055], [1.707, 9.933, 10.682], [8.237, 4.099, 6.419], [4.528, 6.225, 8.794], [2.144, 10.13, 13.416], [8.641, 9.618, 8.279], [7.549, 8.554, 5.428], [4.758, 1.142, 17.026], [4.006, 0.396, 10.603], [0.167, 6.698, 8.814], [8.772, 8.165, 7.577], [3.753, 8.69, 9.255], [2.999, 10.065, 9.654], [9.89, 0.076, 8.001], [9.34, 4.333, 10.293], [0.451, 4.254, 14.644], [0.75, 8.021, 8.017], [9.342, 5.778, 11.065], [1.28, 10.491, 12.134], [2.434, 0.303, 8.313], [7.443, 8.241, 10.859], [7.989, 6.651, 11.131], [2.394, 3.732, 11.171], [3.329, 4.575, 10.21], [5.025, 7.752, 8.838], [9.002, 6.321, 5.609], [5.943, 1.991, 10.59], [10.246, 2.674, 8.151], [9.739, 1.3, 12.171], [6.013, 2.256, 8.984], [0.888, 1.631, 12.415], [3.163, 4.462, 7.39], [10.158, 2.995, 9.774], [3.421, 2.619, 11.821], [7.106, 8.84, 12.304], [3.552, 1.296, 6.069], [1.809, 5.321, 7.088], [1.868, 4.65, 12.42], [9.44, 5.14, 6.637], [1.423, 5.681, 8.641], [2.34, 0.419, 6.704], [0.759, 5.31, 13.434], [8.935, 7.883, 5.969], [7.305, 10.165, 7.555], [4.472, 6.55, 16.582], [10.129, 10.16, 12.351], [4.047, 4.688, 8.782], [1.264, 8.144, 6.468], [5.156, 1.198, 8.087], [0.493, 4.634, 6.368], [6.106, 7.953, 9.994], [4.682, 1.518, 11.547], [9.487, 1.762, 10.625], [9.471, 5.82, 8.115], [0.996, 1.225, 6.298], [10.416, 8.448, 5.565], [9.808, 5.407, 12.602], [2.024, 6.709, 6.222], [6.22, 2.295, 5.959], [6.49, 9.203, 6.507], [7.465, 2.416, 8.276], [5.609, 8.139, 7.362], [10.406, 6.817, 10.392], [2.268, 9.375, 6.181], [1.195, 3.155, 10.268], [5.518, 10.246, 5.772], [4.583, 4.928, 24.522], [0.232, 1.294, 20.836], [7.068, 10.177, 22.755], [8.542, 3.177, 24.141], [2.139, 4.852, 19.356], [0.34, 8.469, 20.758], [3.675, 6.129, 19.495], [1.818, 3.174, 22.756], [4.585, 8.426, 24.519], [7.065, 3.178, 22.759], [9.79, 3.186, 22.554], [4.586, 1.427, 24.519], [1.993, 7.93, 16.673], [5.953, 4.928, 23.049], [4.543, 10.179, 22.562], [10.101, 7.934, 16.79], [5.306, 8.642, 18.522], [1.818, 6.674, 22.758], [2.143, 1.422, 24.569], [9.838, 1.429, 24.508], [3.616, 0.061, 16.541], [0.704, 4.924, 23.041], [8.728, 2.236, 18.977], [7.397, 8.428, 24.57], [2.142, 4.922, 24.571], [0.745, 3.286, 18.876], [6.844, 6.274, 18.39], [10.416, 10.278, 18.596], [3.929, 8.53, 17.023], [0.707, 8.423, 23.038], [4.539, 6.679, 22.563], [0.671, 4.923, 20.926], [5.879, 4.961, 20.886], [8.75, 4.858, 19.925], [9.456, 1.143, 17.154], [4.836, 0.933, 18.654], [8.208, 7.241, 17.206], [0.708, 1.423, 23.038], [7.398, 1.426, 24.569], [3.814, 2.477, 16.783], [9.014, 7.844, 19.147], [9.578, 10.106, 20.455], [5.076, 3.194, 20.335], [2.143, 8.425, 24.569], [6.098, 1.154, 16.189], [7.067, 6.677, 22.759], [1.82, 10.175, 22.753], [0.843, 8.39, 18.456], [1.037, 6.703, 14.192], [5.928, 8.344, 20.948], [9.836, 4.93, 24.515], [9.904, 3.16, 20.31], [9.838, 8.426, 24.51], [8.544, 6.675, 24.142], [4.538, 3.182, 22.564], [9.79, 6.678, 22.554], [7.396, 4.927, 24.572], [3.288, 3.173, 24.148], [8.544, 10.176, 24.139], [5.955, 1.426, 23.048], [9.794, 10.178, 22.554], [3.29, 10.173, 24.145], [0.743, 6.387, 18.847], [9.799, 6.493, 20.409], [5.85, 1.458, 20.934], [5.502, 6.718, 19.828], [3.29, 6.673, 24.148], [5.956, 8.428, 23.047], [5.85, 10.109, 19.969], [7.749, 10.238, 19.78], [3.166, 3.191, 19.964], [4.483, 4.503, 16.72], [9.06, 5.502, 16.743], [6.431, 4.624, 15.845], [0.82, 5.878, 16.384], [5.476, 6.672, 14.458], [5.56, 3.73, 18.432], [2.852, 2.24, 14.476], [8.832, 10.331, 15.858], [0.786, 1.084, 16.37], [8.687, 2.782, 16.398], [2.147, 1.22, 18.657], [4.851, 8.754, 15.168], [2.452, 4.761, 17.361], [2.558, 9.3, 18.735], [3.899, 4.333, 14.808], [7.4, 7.671, 15.451], [6.765, 10.196, 14.365], [0.475, 9.281, 15.012], [8.357, 3.911, 14.535], [8.687, 1.813, 13.235], [7.682, 4.098, 17.999]]}, "structure_after_r2SCAN": {"cell_angstrom": [10.5, 10.5, 30.0], "elements": "O Si O O Si Si O O O O O Si O Si O Si O O Si O O O O Si Si O Si O Si O Si O O O Si Si O O Si O O O Si O Si O Si Si Si O O O Si Si O O O Si O O O O O O O Si O O O O O O O O O Hf Hf O O O O O O O O Hf O O O O O O O Hf O O O O O O Hf Hf O O O O Hf O Hf Hf O O O Hf Hf O O O O Hf O O O Hf O Hf O O O Hf Hf Hf O Hf O Hf O Hf Hf Hf Hf O O Hf O O Eu Ac O Ac O O O Ac O O O O O Ac Ac Ac O Eu", "tags": "10000011001001100010110110111100101010111001000100110000111000100000101021221112222212211222121221111221111112211112122111212222222222111122111111111111111111111111", "positions_angstrom": [[8.418, 9.163, 9.846], [5.124, 1.172, 6.45], [5.323, 3.706, 8.788], [8.865, 1.651, 6.152], [7.66, 2.62, 6.671], [10.136, 1.412, 7.123], [5.107, 1.031, 13.026], [1.72, 9.895, 10.609], [8.237, 4.099, 6.419], [4.528, 6.225, 8.794], [2.173, 10.019, 13.309], [8.641, 9.618, 8.279], [7.549, 8.554, 5.428], [5.031, 0.865, 16.877], [4.066, 0.358, 10.547], [0.167, 6.698, 8.814], [8.772, 8.165, 7.577], [3.753, 8.69, 9.255], [3.015, 10.062, 9.64], [9.89, 0.076, 8.001], [9.403, 4.236, 10.237], [0.5, 3.961, 14.395], [0.75, 8.021, 8.017], [9.339, 5.685, 10.986], [1.26, 10.38, 12.071], [2.434, 0.303, 8.313], [7.494, 8.135, 10.792], [7.965, 6.511, 10.895], [2.406, 3.585, 11.094], [3.318, 4.499, 10.175], [5.025, 7.752, 8.838], [9.002, 6.321, 5.609], [5.96, 1.984, 10.586], [10.246, 2.674, 8.151], [9.654, 1.031, 12.052], [6.013, 2.256, 8.984], [0.766, 1.482, 12.36], [3.163, 4.462, 7.39], [10.186, 2.874, 9.773], [3.427, 2.51, 11.776], [7.254, 8.619, 12.278], [3.552, 1.296, 6.069], [1.809, 5.321, 7.088], [1.785, 4.572, 12.199], [9.44, 5.14, 6.637], [1.423, 5.681, 8.641], [2.34, 0.419, 6.704], [0.722, 5.117, 13.275], [8.935, 7.883, 5.969], [7.305, 10.165, 7.555], [4.697, 6.2, 16.403], [10.144, 9.925, 12.19], [4.047, 4.688, 8.782], [1.264, 8.144, 6.468], [5.156, 1.198, 8.087], [0.493, 4.634, 6.368], [6.115, 7.977, 9.967], [4.717, 1.44, 11.549], [9.447, 1.634, 10.538], [9.471, 5.82, 8.115], [0.996, 1.225, 6.298], [10.416, 8.448, 5.565], [9.728, 5.308, 12.533], [2.024, 6.709, 6.222], [6.22, 2.295, 5.959], [6.49, 9.203, 6.507], [7.465, 2.416, 8.276], [5.609, 8.139, 7.362], [10.411, 6.774, 10.393], [2.268, 9.375, 6.181], [1.248, 2.939, 10.189], [5.518, 10.246, 5.772], [4.917, 4.286, 24.169], [0.504, 0.711, 20.508], [7.401, 9.535, 22.402], [8.876, 2.536, 23.789], [2.374, 4.296, 19.073], [0.73, 7.867, 20.481], [3.886, 5.585, 19.297], [2.151, 2.532, 22.403], [4.919, 7.784, 24.166], [7.398, 2.537, 22.406], [10.124, 2.544, 22.201], [4.919, 0.785, 24.166], [2.187, 7.547, 16.454], [6.286, 4.286, 22.696], [4.877, 9.538, 22.209], [10.257, 7.502, 16.718], [5.774, 8.53, 17.942], [2.152, 6.032, 22.405], [2.477, 0.78, 24.216], [10.171, 0.788, 24.155], [3.982, -0.295, 16.379], [1.038, 4.283, 22.688], [8.932, 1.729, 18.714], [7.731, 7.787, 24.217], [2.476, 4.28, 24.218], [0.943, 2.753, 18.534], [7.028, 5.882, 18.304], [10.75, 9.729, 18.32], [4.188, 8.152, 16.767], [1.041, 7.782, 22.686], [4.873, 6.038, 22.211], [0.95, 4.318, 20.618], [6.188, 4.219, 20.603], [9.025, 4.313, 19.698], [9.722, 0.806, 16.948], [5.046, 0.697, 18.531], [8.319, 6.922, 17.08], [1.042, 0.782, 22.685], [7.732, 0.785, 24.216], [4.013, 2.124, 16.557], [9.232, 7.427, 19.103], [9.836, 9.439, 20.121], [5.279, 2.487, 19.97], [2.477, 7.784, 24.217], [6.44, 0.963, 16.171], [7.4, 6.035, 22.407], [2.154, 9.533, 22.4], [1.212, 7.887, 18.261], [1.054, 6.474, 14.042], [6.165, 7.772, 20.567], [10.17, 4.288, 24.162], [10.159, 2.583, 20.012], [10.172, 7.784, 24.157], [8.877, 6.034, 23.79], [4.872, 2.541, 22.211], [10.124, 6.036, 22.201], [7.73, 4.285, 24.219], [3.622, 2.531, 23.795], [8.878, 9.534, 23.787], [6.289, 0.785, 22.695], [10.127, 9.536, 22.201], [3.624, 9.532, 23.792], [0.984, 5.871, 18.595], [10.077, 5.929, 20.116], [6.205, 0.855, 20.646], [5.709, 5.985, 19.783], [3.623, 6.032, 23.795], [6.29, 7.786, 22.694], [6.154, 9.558, 19.604], [8.048, 9.747, 19.445], [3.358, 2.657, 19.729], [4.65, 4.162, 16.481], [9.123, 5.178, 16.567], [6.567, 4.267, 15.644], [0.912, 5.462, 16.215], [5.64, 6.299, 14.214], [5.681, 3.356, 18.182], [2.789, 1.94, 14.43], [9.049, 9.989, 15.702], [1.058, 0.724, 16.153], [9.056, 2.449, 16.157], [2.392, 0.695, 18.423], [4.927, 8.336, 14.874], [2.642, 4.332, 17.106], [2.957, 8.756, 18.542], [4.005, 4.063, 14.606], [7.542, 7.366, 15.336], [6.871, 9.885, 14.356], [0.59, 8.845, 14.869], [8.418, 3.552, 14.337], [8.518, 1.429, 13.07], [7.858, 3.664, 17.782]]}, "run_times": ["melt and quench of 2 cells with the learned potential PET-MAD, 64 runs (164 atoms): 3,180 to 7,196 s each on 4 vCPUs (AMD EPYC).", "r²SCAN relaxation in VASP, 128 runs (164 atoms): 1,221 to 12,076 s each on 16 vCPUs (AMD EPYC, Intel Xeon).", "HSE06 single point in VASP, 4 runs (164 atoms): 1,514 to 2,201 s each on 16 vCPUs (AMD EPYC)."]}